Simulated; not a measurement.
{"formula": "Co3(PO4)4", "space_group": "P2_1/c", "property": "Bader charges", "method": {"name": "r²SCAN+U (U = 2.3 eV on Co), with Bader's analysis of the density", "program": "our DFT code", "known_error": "In our tests on over 100 crystals, our DFT code's and VASP's mean charges of an element differed by 0.01 e in the median, and by about 0.3 e at most, in perchlorates, where our DFT code's match a calculation with all the electrons."}, "notes": ["Sites are numbered by element in the order of the structure's list, and are given only where an element's atoms differ by 0.05 e or more.", "A Bader charge is not an oxidation state: in a salt it's usually smaller, and in an alloy it also counts how the atoms share the space.", "Our own script averages the atoms' charges, and gives any maximum of the density on a bond between two like atoms of a non-metal or metalloid to those atoms.", "The remaining notes are on the crystal's structure and ground state.", "In our tests on oxides, the gap in r²SCAN with a U missed measured ones by 0.5 eV on average, and was about as often too wide as too narrow.", "r²SCAN+U can choose the wrong magnetic order, or give one to a crystal that really has none."], "structure": {"cell": {"a": 8.049, "b": 5.093, "c": 15.728, "beta": 111.14}, "sites": [["Co", "2a", 0, 0, 0], ["Co", "4e", 0.3182, 0.1257, 0.2968], ["P", "4e", 0.029, 0.0152, 0.6453], ["P", "4e", 0.4294, 0.0801, 0.1195], ["O", "4e", 0.0409, 0.7432, 0.9221], ["O", "4e", 0.0596, 0.7222, 0.0941], ["O", "4e", 0.1117, 0.0344, 0.3116], ["O", "4e", 0.2057, 0.0736, 0.7213], ["O", "4e", 0.258, 0.112, 0.0394], ["O", "4e", 0.4017, 0.0135, 0.2088], ["O", "4e", 0.454, 0.1452, 0.8946], ["O", "4e", 0.4562, 0.6741, 0.8752]], "relaxed_in": "r²SCAN+U (U = 2.3 eV on Co)", "starting_structure": "a calculated one from the Alexandria database"}, "values": {"mean_charges_e": {"Co": 1.89, "P": 3.89, "O": -1.33}, "charges_of_unlike_sites_e": {"Co1": 1.92, "Co2": 1.87, "O1": -1.31, "O2": -1.33, "O3": -1.38, "O4": -1.4, "O5": -1.37, "O6": -1.4, "O7": -1.23, "O8": -1.2}, "mean_basin_volumes_Å3": {"Co": 8.1, "P": 2.8, "O": 16.0}}, "ground_state": {"method": "r²SCAN+U", "program": "our DFT code", "energy_above_hull_meV_per_atom": 183, "magnetic_order": "antiferromagnetic", "kind_of_order_is_decided_in_this_method": false}, "notes_on_the_results": {"notes": ["The basins leave out 3% of the cell, where the density is under 0.001 electrons per bohr³."]}, "run_times": {"this_property": ["Our DFT code, r²SCAN+U single point with Bader charges (92 atoms, 32 k-points, spin-polarised): 8.7 min on 16 vCPUs (AMD EPYC)."]}}